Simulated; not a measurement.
{"title": "The residual resistivity of CoSi2 (fluorite) with vacancies on sites of Co, 2.9 for each 100 of all its sites, which is 9% of its Co sites", "composition, at.%": {"Co": 31.3, "Si": 68.7}, "the perfect crystal": "CoSi2 (fluorite), Fm-3m (225)", "series": ["The residual resistivity of CoSi2 (fluorite) with vacancies on sites of Co", "The residual resistivity of CoSi2 (fluorite) with defects, about 3 for each 100 of all the crystal's sites", "The residual resistivity of silicides with vacancies on sites of the other element, about 3 for each 100 of all the crystal's sites"], "method": "The Kubo–Greenwood formula, summed by our own script on the levels and velocities of plane-wave PAW DFT in VASP 6.6.1, in r²SCAN, PBEsol and LDA, all on structures that PBEsol relaxed at 400 eV on 2×2×2 k-points. Each method has one self-consistent run on each cell, on 8 other inequivalent k-points, at 400 eV, with a Gaussian smearing of 0.1 eV and the PBE PAW datasets Si and Co. These cells have no spin, since PBEsol, begun with parallel moments, had kept none over 0.15 μB by the end of its relaxation, though its iterations can lose weak ones. A periodic cell conducts perfectly by itself, so each one's conductivity, as a mean over directions, was summed with an added scattering rate η of 0.1 to 0.5 eV (a Lorentzian's half width), and fitted to 1/(ρ + aη) + cη. The result is the cells' mean ρ, and the extrapolation is our own. The atoms are at rest, so it leaves out phonons, as well as grain boundaries, surfaces, spin–orbit coupling and localisation beyond the cell.", "structures found by": "Three supercells of different shapes each had 69 Co and 138 Si sites. In each, 6 random Co atoms were taken out. Each cell was shaken and relaxed on the learned potential PET-MAD, and PBEsol then relaxed its atoms and its cell. The disorder is frozen in, and wasn't annealed. We didn't calculate whether the crystal would hold so much, or would hold it in this form, so a real film may instead have other defects, clusters or a second phase.", "our tests": "We compared about 680 of our results with about 3 defects for each 100 sites, in PBEsol, with the dilute limit by another method and program, which they needn't match exactly. In hosts with ample carriers, about 530 defects with no spin gave a median of 0.99 times that limit, with four fifths between 0.78 and 1.22 times, and all between 0.3 and 2.5. Another 70 weak scatterers, whose limit is under 5 µΩ·cm, gave 0.8 to 2.3 times, and 34 that were run with spin 0.2 to 1.9. In semimetals and other hosts with few carriers, 46 gave 0.1 to 3.3 times. That leaves out the cases that we call unresolved and ten whose guests lay in another place, and no larger amount was compared. The functionals share these errors, so their spread is no bound on them.", "lab check": "This method narrowly passed its lab check on crystals. r²SCAN (or PBEsol, for three with moments) was off by a factor of 1.32 on average, where our limit for passing is 1.35, against the measured residual resistivities of 21 crystals with 2 to 26% of vacancies or solutes. It gave 0.6 to 1.3 times the measured value, but 3.5 times for one nitride whose perfect crystal is unstable. It put in the right order all ten pairs that differ only in amount, and whose measured values differ by over 20%. None had interstitials or exchanged atoms, and none was of NiAl, TiN, Ru, Mo, Rh or Ir.", "results": {"r²SCAN": {"the residual resistivity, in µΩ·cm": 27.4, "the same from each cell alone, µΩ·cm": [23.6, 28.1, 30.7], "the same from η of 0.2 to 0.6 eV, µΩ·cm": 30.7, "the same for the perfect crystal, which should give zero, µΩ·cm": 0.3, "states at the Fermi level, per eV and atom": 0.29, "the perfect crystal's states there": 0.31}, "PBEsol": {"the residual resistivity, in µΩ·cm": 25.5, "the same from each cell alone, µΩ·cm": [22.7, 25.8, 28.0], "the same from η of 0.2 to 0.6 eV, µΩ·cm": 28.7, "the same for the perfect crystal, which should give zero, µΩ·cm": 0.4, "states at the Fermi level, per eV and atom": 0.31, "the perfect crystal's states there": 0.34}, "LDA": {"the residual resistivity, in µΩ·cm": 25.3, "the same from each cell alone, µΩ·cm": [22.6, 25.6, 27.8], "the same from η of 0.2 to 0.6 eV, µΩ·cm": 28.5, "the same for the perfect crystal, which should give zero, µΩ·cm": 0.4, "states at the Fermi level, per eV and atom": 0.31, "the perfect crystal's states there": 0.34}}, "the methods' range, as % of their mean": 8, "the resistivity over the number of defects for each 100 of all the sites, µΩ·cm": {"r²SCAN": 9.5, "PBEsol": 8.8, "LDA": 8.7}, "each element's rough share of the states at the Fermi level within the atoms' spheres, in r²SCAN, %": {"Co": 75, "Si": 25}, "the relaxed cells, in PBEsol": {"density, g/cm³": 4.93, "the perfect crystal's density, g/cm³": 5.09, "swelling over the perfect crystal with as many sites, % by volume (unsure by 0.5 points or more)": -1.3, "the largest principal strain of any cell against the perfect crystal, at equal volumes, % (unsure by up to 2 points)": 0.3, "rms move of the atoms from their sites, Å": 0.05, "shortest and typical distance from an atom of the first element to the nearest of the second, Å": {"Co–Co": [3.55, 3.69], "Co–Si": [2.26, 2.27], "Si–Si": [2.37, 2.61]}}, "the first cell": {"vectors, Å": [[5.292, -7.963, 7.98], [-10.552, -7.94, -2.657], [7.898, -7.932, -10.582]], "atoms, Å": [["Si", 1.3, -14.57, -9.3], ["Si", 3.94, -11.89, -6.62], ["Si", 3.94, -11.93, -9.25], ["Si", 6.56, -9.25, -6.62], ["Si", 6.58, -9.25, -9.31], ["Si", -1.3, -14.58, -9.3], ["Si", 1.31, -17.2, -6.61], ["Si", 3.97, -14.59, -3.97], ["Si", 3.96, -14.59, -6.58], ["Si", 6.58, -11.89, -3.95], ["Si", 6.59, -11.89, -6.63], ["Si", -1.32, -17.23, -6.61], ["Si", -1.28, -17.19, -9.29], ["Si", 1.31, -14.55, -6.62], ["Si", 3.98, -17.2, -3.98], ["Si", 6.59, -14.55, -1.28], ["Si", 6.55, -14.59, -3.98], ["Si", 9.24, -11.91, -1.3], ["Si", 9.21, -11.92, -3.96], ["Si", 1.31, -17.22, -3.96], ["Si", 6.6, -17.23, -1.29], ["Si", 3.94, -6.61, -6.62], ["Si", 9.23, -14.56, -1.31], ["Si", 1.34, -19.89, -1.3], ["Si", 1.35, -19.86, -3.94], ["Si", 3.96, -17.23, -1.29], ["Si", -1.32, -11.89, -9.29], ["Si", 1.31, -9.27, -6.62], ["Si", -1.32, -14.55, -6.61], ["Si", 1.32, -11.93, -3.96], ["Si", 1.32, -11.94, -6.61], ["Si", 3.94, -9.26, -3.96], ["Si", 3.94, -9.26, -6.62], ["Si", -3.95, -14.56, -6.63], ["Si", -3.97, -14.56, -9.28], ["Si", -1.31, -11.92, -6.64], ["Si", 1.31, -14.56, -3.94], ["Si", 3.96, -11.91, -1.31], ["Si", 3.94, -11.9, -3.95], ["Si", 6.59, -9.27, -1.29], ["Si", 6.61, -9.26, -3.97], ["Si", -1.33, -14.55, -3.96], ["Si", 1.34, -17.22, -1.3], ["Si", 3.96, -14.57, 1.35], ["Si", 3.96, -14.57, -1.29], ["Si", 6.6, -11.92, 1.38], ["Si", 6.59, -11.92, -1.3], ["Si", -1.3, -17.22, -1.31], ["Si", -1.31, -17.22, -3.95], ["Si", 1.32, -14.58, -1.3], ["Si", 6.6, -14.57, 1.37], ["Si", -6.59, -11.92, -6.62], ["Si", 9.25, -11.92, 1.38], ["Si", -3.95, -9.26, -6.62], ["Si", -3.98, -11.89, -6.6], ["Si", -1.33, -9.29, -3.96], ["Si", -1.32, -9.27, -6.6], ["Si", 1.31, -6.63, -3.94], ["Si", -1.32, -11.92, -3.94], ["Si", 1.31, -9.26, -1.3], ["Si", 1.28, -9.25, -3.93], ["Si", 3.96, -6.63, -1.29], ["Si", 3.96, -6.62, -3.95], ["Si", -3.97, -11.89, -3.96], ["Si", -1.33, -14.56, -1.28], ["Si", 1.31, -11.93, 1.35], ["Si", 1.31, -11.91, -1.29], ["Si", 3.97, -9.27, 1.41], ["Si", 3.96, -9.27, -1.29], ["Si", -3.95, -14.56, -1.3], ["Si", -3.95, -14.57, -3.96], ["Si", -1.34, -11.96, -1.26], ["Si", 1.35, -14.58, 1.34], ["Si", 3.95, -11.97, 4.06], ["Si", 3.97, -11.93, 1.35], ["Si", 6.64, -9.29, 4.05], ["Si", 6.6, -9.27, 1.37], ["Si", -1.3, -14.6, 1.38], ["Si", 1.34, -3.98, -3.97], ["Si", -6.59, -9.19, -3.97], ["Si", -1.33, -17.2, 1.37], ["Si", -3.93, -6.59, -3.93], ["Si", -3.95, -9.29, -3.94], ["Si", -1.43, -6.63, -1.29], ["Si", -1.34, -6.59, -3.95], ["Si", 1.32, -3.98, -1.28], ["Si", -3.95, -11.95, -1.28], ["Si", -1.35, -9.25, 1.31], ["Si", -1.33, -9.28, -1.27], ["Si", 1.31, -6.62, 1.36], ["Si", 1.35, -6.64, -1.28], ["Si", -6.59, -11.89, -1.34], ["Si", -6.59, -11.92, -3.95], ["Si", -3.93, -9.28, -1.27], ["Si", -1.29, -11.92, 1.39], ["Si", 1.33, -9.26, 3.99], ["Si", 1.34, -9.31, 1.39], ["Si", 3.97, -6.58, 4.01], ["Si", 3.99, -6.65, 1.37], ["Si", -4.01, -11.92, 1.39], ["Si", -1.3, -14.66, 3.98], ["Si", -3.97, -3.97, -1.36], ["Si", 1.33, -11.97, 4.04], ["Si", 3.96, -9.28, 6.66], ["Si", 3.97, -9.3, 4.01], ["Si", -3.98, -14.55, 3.85], ["Si", -3.93, -14.59, 1.48], ["Si", -1.32, -11.91, 3.98], ["Si", -9.21, -9.27, -4.03], ["Si", -6.67, -6.65, -1.31], ["Si", -6.59, -9.25, -1.29], ["Si", 3.97, -14.57, -9.28], ["Si", -3.81, -6.6, -1.34], ["Si", 6.57, -11.89, -9.23], ["Si", -1.34, -3.99, -1.35], ["Si", -9.23, -9.21, -1.33], ["Si", -3.9, -9.22, 1.28], ["Si", 6.55, -14.58, -6.55], ["Si", -1.33, -6.65, 1.33], ["Si", 9.19, -11.91, -6.61], ["Si", 1.32, -3.99, 1.3], ["Si", 1.25, -17.15, -9.29], ["Si", -3.97, -11.95, 3.95], ["Si", 6.57, -17.19, -3.98], ["Si", -1.33, -9.26, 4.04], ["Si", 9.21, -14.54, -3.94], ["Si", 1.32, -6.63, 3.97], ["Si", 1.34, -19.85, -6.62], ["Si", -6.53, -11.97, 1.35], ["Si", 3.97, -17.14, -6.55], ["Si", 6.59, -19.91, -3.97], ["Si", 3.92, -9.25, -9.3], ["Si", 9.24, -17.2, -3.94], ["Si", 11.86, -14.57, -1.31], ["Si", 11.88, -14.53, -3.96], ["Si", 3.96, -19.88, -3.97], ["Si", -1.28, -14.61, -11.86], ["Si", 1.33, -11.9, -9.32], ["Co", 2.67, -13.31, -10.65], ["Co", 5.25, -10.62, -10.61], ["Co", 0.02, -18.56, -7.96], ["Co", 2.64, -15.88, -7.97], ["Co", 5.26, -13.28, -7.92], ["Co", 7.93, -10.53, -7.96], ["Co", 2.66, -18.53, -5.3], ["Co", 7.87, -13.25, -5.28], ["Co", 5.29, -18.53, -2.68], ["Co", 7.87, -15.88, -2.65], ["Co", 10.58, -13.22, -2.65], ["Co", -2.61, -13.27, -10.61], ["Co", -2.6, -15.89, -7.98], ["Co", 0.01, -13.25, -8.0], ["Co", 2.62, -10.59, -7.95], ["Co", 5.25, -7.94, -7.98], ["Co", 0.0, -15.88, -5.29], ["Co", 2.66, -13.27, -5.28], ["Co", 5.27, -10.58, -5.29], ["Co", 0.02, -18.55, -2.62], ["Co", 2.66, -15.9, -2.66], ["Co", 5.26, -13.26, -2.64], ["Co", 7.91, -10.59, -2.62], ["Co", 5.28, -15.9, 0.04], ["Co", 7.92, -13.24, 0.04], ["Co", -5.28, -13.24, -7.94], ["Co", -2.64, -10.58, -7.94], ["Co", -2.65, -13.22, -5.29], ["Co", 0.0, -10.61, -5.29], ["Co", 2.61, -7.94, -5.28], ["Co", -2.64, -15.88, -2.62], ["Co", -0.01, -13.24, -2.61], ["Co", 2.62, -10.57, -2.62], ["Co", 5.29, -7.95, -2.64], ["Co", 0.0, -15.9, 0.04], ["Co", 2.64, -13.24, 0.02], ["Co", 5.28, -10.59, 0.05], ["Co", 5.26, -13.26, 2.71], ["Co", 7.93, -10.58, 2.71], ["Co", -5.33, -10.53, -5.28], ["Co", -2.65, -7.92, -5.26], ["Co", -5.27, -13.24, -2.63], ["Co", -2.63, -10.6, -2.58], ["Co", -0.09, -7.9, -2.58], ["Co", 2.64, -5.3, -2.61], ["Co", -2.67, -13.28, 0.15], ["Co", -0.02, -10.58, 0.04], ["Co", 2.64, -7.97, 0.07], ["Co", 0.02, -13.29, 2.72], ["Co", 2.65, -10.66, 2.74], ["Co", 5.33, -7.92, 2.78], ["Co", 5.29, -10.63, 5.34], ["Co", -7.9, -10.51, -2.65], ["Co", -5.21, -7.91, -2.56], ["Co", -5.28, -10.56, 0.04], ["Co", -0.07, -5.33, -0.02], ["Co", -2.66, -10.54, 2.67], ["Co", -0.06, -7.95, 2.67], ["Co", 2.66, -5.28, 2.66], ["Co", -2.66, -13.33, 5.23], ["Co", 0.01, -10.6, 5.31], ["Co", 2.67, -7.92, 5.32], ["Co", -5.2, -15.85, 5.24]]}, "run_times": ["relaxations with the learned potential PET-MAD, and not DFT, 4 runs (201 to 207 atoms): 38 to 48 s each on 4 vCPUs (AMD EPYC).", "PBEsol test for moments, in VASP, 4 runs (201 to 207 atoms): 1,401 to 2,095 s each on 32 vCPUs (AMD EPYC).", "PBEsol relaxation, in VASP, 4 runs (201 to 207 atoms): 724 to 2,230 s each on 32 vCPUs (AMD EPYC).", "r²SCAN single point with optical matrix elements, in VASP, 6 runs (201 to 207 atoms): 1,661 to 3,108 s each on 32 vCPUs (AMD EPYC, Intel Xeon).", "PBEsol single point with optical matrix elements, in VASP, 6 runs (201 to 207 atoms): 991 to 2,171 s each on 32 vCPUs (AMD EPYC, Intel Xeon).", "LDA single point with optical matrix elements, in VASP, 6 runs (201 to 207 atoms): 1,240 to 2,998 s each on 32 vCPUs (AMD EPYC, Intel Xeon)."]}